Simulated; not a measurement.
{"series": "Capture at the (+3/+2) level of H_i in 4H-SiC, alone and with a neighbouring defect", "what_changes": "the neighbour", "about": "These values are gathered from the members' own records, and the series may have further members that aren't given here. A pair of members is compared in the methods that have both. The methods disagree on it if two put it in opposite orders, each by more than any stated margin, and it's otherwise too close to tell if one is within that margin. Signs are counted likewise. A percentage is null where the mean size is within the margin. Agreement between methods doesn't show that they're right.", "quantities": [{"quantity": "the level above the valence band, in eV", "methods_and_checks": ["DFT, in supercells of 120 to 224 sites, with the screened hybrid HSE06, r²SCAN with 1/ε∞ of exact exchange (DD-r²SCAN), the middle-range hybrid HISS and plain r²SCAN. Each has its own band edges and its own curves, along the line between the two charges' minima. A small v is a vacancy. HSE06's levels passed their lab check, missing 55 measured ones, mostly in Si, Ge and GaN, by 0.13 eV on average (10% of the gap), while HISS's and r²SCAN's failed it. HSE06's differences within a host missed by 0.14 eV, nearly their own mean size, its only three in oxides were about 0.4 eV too shallow, and no gate oxide or silicon nitride was checked."], "members": [{"member": "v_C–H_i", "note": "It lies on the hexagonal site of C. +2 is never the stable charge. Its own record has further notes.", "HSE06": 0.86, "DD-r²SCAN": 0.93, "HISS": 1.18, "r²SCAN": 0.4}, {"member": "O_C–H_i", "note": "It lies on the hexagonal site of C. +2 is never the stable charge. Its own record has further notes.", "HSE06": 1.46, "DD-r²SCAN": 1.5, "HISS": 1.74, "r²SCAN": 0.99}], "agreement": {"margin": 0.03, "all methods": {"on_each_member's_sign": {"agree": 2, "disagree": 0}, "on_each_pair's_order": {"agree": 1, "disagree": 0}}, "DD-r²SCAN against HSE06": {"on_each_member's_sign": {"agree": 2, "disagree": 0}, "on_each_pair's_order": {"agree": 1, "disagree": 0}, "mean_difference": 0.055, "mean_absolute_difference_as_percent_of_the_mean_size": 4.7, "mean_absolute_difference_in_changes_between_members_as_percent_of_their_mean_size": 5.0}, "HISS against HSE06": {"on_each_member's_sign": {"agree": 2, "disagree": 0}, "on_each_pair's_order": {"agree": 1, "disagree": 0}, "mean_difference": 0.3, "mean_absolute_difference_as_percent_of_the_mean_size": 25.9, "mean_absolute_difference_in_changes_between_members_as_percent_of_their_mean_size": 6.7}, "r²SCAN against HSE06": {"on_each_member's_sign": {"agree": 2, "disagree": 0}, "on_each_pair's_order": {"agree": 1, "disagree": 0}, "mean_difference": -0.465, "mean_absolute_difference_as_percent_of_the_mean_size": 40.1, "mean_absolute_difference_in_changes_between_members_as_percent_of_their_mean_size": 1.7}}}, {"quantity": "the mean of the two charges' relaxation energies, in eV", "methods_and_checks": ["DFT, in supercells of 120 to 224 sites, with the screened hybrid HSE06, r²SCAN with 1/ε∞ of exact exchange (DD-r²SCAN), the middle-range hybrid HISS and plain r²SCAN. Each has its own band edges and its own curves, along the line between the two charges' minima. A small v is a vacancy. These missed their lab check: 20 in HSE06, mostly in GaN, were too large by 0.17 eV on average (53% of their mean), as an offset and not a factor, though changes within a host were good to 28%."], "members": [{"member": "v_C–H_i", "note": "It lies on the hexagonal site of C. +2 is never the stable charge. Its own record has further notes.", "HSE06": 0.69, "DD-r²SCAN": 0.73, "HISS": 0.75, "r²SCAN": 0.68}, {"member": "O_C–H_i", "note": "It lies on the hexagonal site of C. +2 is never the stable charge. Its own record has further notes.", "HSE06": 0.8, "DD-r²SCAN": 0.9, "HISS": 0.96, "r²SCAN": 0.81}], "agreement": {"margin": 0.03, "all methods": {"on_each_member's_sign": {"agree": 2, "disagree": 0}, "on_each_pair's_order": {"agree": 1, "disagree": 0}}, "DD-r²SCAN against HSE06": {"on_each_member's_sign": {"agree": 2, "disagree": 0}, "on_each_pair's_order": {"agree": 1, "disagree": 0}, "mean_difference": 0.07, "mean_absolute_difference_as_percent_of_the_mean_size": 9.4, "mean_absolute_difference_in_changes_between_members_as_percent_of_their_mean_size": 54.5}, "HISS against HSE06": {"on_each_member's_sign": {"agree": 2, "disagree": 0}, "on_each_pair's_order": {"agree": 1, "disagree": 0}, "mean_difference": 0.11, "mean_absolute_difference_as_percent_of_the_mean_size": 14.8, "mean_absolute_difference_in_changes_between_members_as_percent_of_their_mean_size": 90.9}, "r²SCAN against HSE06": {"on_each_member's_sign": {"agree": 2, "disagree": 0}, "on_each_pair's_order": {"agree": 1, "disagree": 0}, "mean_difference": 0.0, "mean_absolute_difference_as_percent_of_the_mean_size": 1.3, "mean_absolute_difference_in_changes_between_members_as_percent_of_their_mean_size": 18.2}}}, {"quantity": "the classical barrier to capturing a hole, in eV, where the level is in the gap and the curves give one under 2.5", "methods_and_checks": ["DFT, in supercells of 120 to 224 sites, with the screened hybrid HSE06, r²SCAN with 1/ε∞ of exact exchange (DD-r²SCAN), the middle-range hybrid HISS and plain r²SCAN. Each has its own band edges and its own curves, along the line between the two charges' minima. A small v is a vacancy. These missed their lab check: half of 16 in HSE06 were 0.12 to 2.3 eV where the measured activation energy is under 0.09, so a high one doesn't show that the real capture is slow."], "members": [{"member": "v_C–H_i", "note": "It lies on the hexagonal site of C. +2 is never the stable charge. Its own record has further notes.", "HSE06": 0.04, "DD-r²SCAN": 0.06, "r²SCAN": 0.03}, {"member": "O_C–H_i", "note": "It lies on the hexagonal site of C. +2 is never the stable charge. Its own record has further notes.", "r²SCAN": 0.01}]}]}